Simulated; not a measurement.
{"formula": "CaAu2(SO4)4", "space_group": "C2/m", "property": "Seebeck coefficient against doping and temperature", "of": {"carriers": "electrons"}, "method": {"name": "Boltzmann equation at a constant relaxation time, on r²SCAN's bands with spin–orbit coupling", "program": "The DFT code and BoltzTraP2 26.3.1", "known_error": "In our only tests with gaps over 1 eV in r²SCAN, on three oxides and TiCoSb, whose gaps reach 2.2 eV, it fell short of all 14 measured coefficients, typically by a third. Our checks add no k-points between the lines that a note describes, so a value can occasionally be off by several times what they show, above all where many bands cross near an edge, as in a supercell."}, "notes": ["Each mass is that of one parabolic band with as many electrons and the same conductivity or Seebeck coefficient.", "While one sign of carrier conducts, the coefficient depends on how the relaxation time changes with energy, and not on its length. The second set of values has scattering in proportion to the density of states, which in doped crystals missed measurements by more, nearly always falling short, and sometimes had the wrong sign.", "Doping only moves the Fermi level in the static crystal's bands, which is crude at 10²¹ per cm³. Phonon drag and polarons are left out, and whether the crystal can be so doped or so heated isn't calculated.", "The remaining notes are on the crystal's structure and ground state.", "In our tests on compounds of Rh, Ir, Pd, Pt or Au with oxygen or a halogen, the gap in r²SCAN was typically 30 to 50% narrower than HSE06's, which may itself be too wide."], "caution": "Some of these results are doubtful; see the notes after them.", "values": {"net_doping_per_cm3": [1e+18, 1e+19, 1e+20, 1e+21], "seebeck_coefficient_microvolt_per_K": {"300 K": [-750, -552, -352, -146], "600 K": [-798, -599, -400, -202], "900 K": [-823, -624, -426, -227]}, "seebeck_coefficient_with_scattering_by_density_of_states_microvolt_per_K": {"300 K": [-752, -553, -355, -158], "600 K": [-834, -636, -438, -244], "900 K": [-856, -657, -459, -259]}, "seebeck_coefficient_by_axis_microvolt_per_K": {"best conducting": {"300 K": [-748, -549, -350, -140], "600 K": [-759, -560, -361, -251], "900 K": [-862, -663, -465, -266]}, "second": {"300 K": [-754, -555, -356, -154], "600 K": [-839, -641, -443, -152], "900 K": [-768, -569, -370, -162]}, "third": {"300 K": [-747, -549, -350, -143], "600 K": [-770, -572, -372, -167], "900 K": [-782, -584, -384, -179]}}, "conductivity_over_relaxation_time_1e18_per_ohm_m_s": {"300 K": [0.0016, 0.016, 0.15, 1.3], "600 K": [0.00094, 0.0094, 0.093, 0.84], "900 K": [0.00077, 0.0077, 0.076, 0.72]}, "conductivity_over_relaxation_time_by_axis_1e18_per_ohm_m_s": {"best conducting": {"300 K": [0.0027, 0.027, 0.26, 2.3], "600 K": [0.0014, 0.014, 0.14, 1.3], "900 K": [0.0013, 0.013, 0.13, 1.3]}, "second": {"300 K": [0.0019, 0.018, 0.18, 1.5], "600 K": [0.0014, 0.013, 0.13, 1.2], "900 K": [0.0009, 0.009, 0.089, 0.77]}, "third": {"300 K": [0.00014, 0.0014, 0.014, 0.12], "600 K": [7.9e-05, 0.00078, 0.0077, 0.068], "900 K": [5.4e-05, 0.00054, 0.0053, 0.048]}}, "fermi_level_above_the_conduction_band_bottom_eV": {"300 K": [-0.19, -0.13, -0.07, -0.01], "600 K": [-0.42, -0.3, -0.18, -0.05], "900 K": [-0.65, -0.47, -0.29, -0.1]}, "conductivity_mass_in_electron_masses": {"300 K": [18, 18, 18, 22], "600 K": [30, 30, 30, 33], "900 K": [37, 37, 37, 39]}, "seebeck_mass_in_electron_masses": {"300 K": [7.3, 7.3, 7.2, 5.8], "600 K": [5.3, 5.3, 5.2, 4.9], "900 K": [4.3, 4.3, 4.2, 4.0]}, "highest_power_factor_over_relaxation_time_1e10_W_per_m_K2_s": {"300 K": 3.2, "600 K": 3.4, "900 K": 3.7}, "doping_at_that_power_factor_per_cm3": {"300 K": 5e+20, "600 K": 1e+21, "900 K": 1e+21}, "seebeck_coefficient_at_that_power_factor_microvolt_per_K": {"300 K": -206, "600 K": -202, "900 K": -227}, "gap_of_these_bands_eV": 2.37}, "structure": {"cell": {"a": 9.098, "b": 8.933, "c": 8.687, "beta": 110.86}, "sites": [["Ca", "2a", 0, 0, 0], ["Au", "2c", 0, 0, 0.5], ["Au", "2d", 0, 0.5, 0.5], ["S", "8j", 0.1634, 0.2493, 0.7411], ["O", "8j", 0.0168, 0.3479, 0.674], ["O", "8j", 0.1378, 0.1576, 0.8654], ["O", "8j", 0.1691, 0.1527, 0.5972], ["O", "8j", 0.1956, 0.1615, 0.2105]], "relaxed_in": "r²SCAN", "starting_structure": "a guess, made by putting other elements into another crystal's structure, and relaxing or resizing it with learned potentials"}, "ground_state": {"method": "r²SCAN", "program": "dft", "energy_above_hull_meV_per_atom": 0, "magnetic_order": "none"}, "notes_on_the_results": {"notes": ["The electrons are so heavy that they may hop rather than move in bands, which the calculation assumes.", "The bands have a gap of 2.37 eV, against a gap of 2.32 eV without spin–orbit coupling.", "Within 0.3 eV of their bottom, the conduction bands have minima at the zone-boundary point k = (0, 1, 0) (one valley) and at the zone-boundary point k = (0.5, 0.5, −0.5) (one valley, 0.13 eV higher). Here k is in the reciprocal axes of the conventional cell. Valleys with a barrier of under 15 meV between them count as one. Where two bands cross, the interpolation can make the crossing look like a valley.", "The sums count the calculated bands' states within 1.2 eV of the band edges, with BoltzTraP2's limit on the Fermi function's argument (fd._FD_XMAX) set to 60. For the second set, our script finds the mean squared velocity at each energy in bins of 0.005 meV, on up to eight randomly shifted k-meshes.", "BoltzTraP2 interpolated the bands from 172 k-points that symmetry leaves distinct, and misses further points near the edges by about 1 meV. The crystal's lattice planes lie up to 8.1 Å apart, so each k-point near a band edge was put on a line of 12 across the zone, at right angles to those planes. As a check, the sums were repeated with lines of half as many, and with a Fourier series that is smoother from one line to the next, each time with other random shifts. That changes the given tables of Seebeck coefficients and conductivities by 1% or less, with a coefficient's size taken as at least 86 μV/K and at most 500.", "The values without an axis are for grains of all orientations side by side. In so low a symmetry the axes are the conductivity's principal ones, which are found anew at each doping and temperature. It can conduct under 5% as well along the third as it does at best, so the coefficient there is of little use.", "The highest power factor is sought among the dopings of 10¹⁷ to 10²¹ per cm³ that give the coefficient the carriers' own sign, and leave the Fermi level within 0.5 eV of the gap. At 600 and 900 K it is still rising at one of those limits."]}, "run_times": {"this_property": ["r²SCAN+SOC single point with band energies, 2 runs (23 atoms, 32 k-points): 33 s (bands at 40 k-points) and 37 s (bands at 44 k-points) on 16 vCPUs (AMD EPYC).", "r²SCAN+SOC single point with band energies (23 atoms, 32 k-points, bands at 134 k-points): 2.4 min on 16 vCPUs (Intel Xeon).", "BoltzTraP2, band interpolation and Boltzmann transport, 3 runs (23 atoms, 14 bands): from 10 s to 11 s (both of those: 172 irreducible k-points) on 4 vCPUs (AMD EPYC), summing to 32 s.", "BoltzTraP2, band interpolation and search for valleys (23 atoms, 14 bands, 44 irreducible k-points): 2 s on 4 vCPUs (AMD EPYC).", "Together these used 59 vCPU-minutes."]}}